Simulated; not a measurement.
{"formula": "TiFeRhAl", "space_group": "F-43m", "property": "point defect", "of": {"defect": "Si on Al's site"}, "method": {"name": "HSE06 supercell at one k-point, with the atoms held where r²SCAN left them after a search in PBEsol, and corrected for its size", "program": "VASP 6.6.1, with our DFT code for the band gap and the permittivities, and pydefect 0.10.1 for the correction"}, "notes": ["Charges from +1 to −1 were calculated, in a supercell of 64 atoms whose images lie 10.3 Å apart. There, at one mean-value k-point, away from Γ, VASP relaxed nine defect structures with PBEsol, and then, with r²SCAN, the best at each charge that the defect held. A relaxation stops, often at its first step in the second functional, once it is predicted to gain under 4 meV more in the first or 8 meV in the second, and that gain is counted. One that runs out of steps may have up to 50 meV left. The size correction (after Kumagai and Oba) uses a static permittivity of 54. Across a direct gap of only 0.40 eV that permittivity may be too large, and so the correction too small.", "HSE06 may make the gap of a non-magnetic compound of Fe far too wide, as it does pyrite's by over 1 eV, so levels may lie nearer one edge or both than is given.", "The remaining notes are on the crystal's structure and ground state.", "In an intermetallic compound, boride, carbide or silicide of a transition metal, the gap in r²SCAN can be too wide as well as too narrow."], "caution": "Some of these results are doubtful; see the notes after them.", "structure": {"cell": {"a": 5.924}, "sites": [["Ti", "4a", 0, 0, 0], ["Fe", "4c", 0.25, 0.25, 0.25], ["Rh", "4d", 0.75, 0.75, 0.75], ["Al", "4b", 0.5, 0.5, 0.5]], "relaxed_in": "r²SCAN", "starting_structure": "a calculated one from the Open Quantum Materials Database"}, "values": {"host_band_gap_eV": 1.29, "stable_charges": null, "transition_levels": null}, "ground_state": {"method": "r²SCAN", "program": "our DFT code", "energy_above_hull_meV_per_atom": 0, "magnetic_order": "none"}, "notes_on_the_results": {"notes": ["VASP then ran HSE06 on two of the defect's structures and on the perfect cell, with the atoms held. Those are the states that were stable in r²SCAN or might become so, and the hybrid hasn't tested any other charge. The valence-band top is the perfect cell's highest level, moved by r²SCAN's step from its k-point to the true top, and the gap of 1.3 eV is HSE06's by our DFT code.", "The defect seems to be neutral at every Fermi level, with no level found in the gap. No positive state was found to be stable in the gap (though the crossing (+1/0) lies only 0.26 eV inside the valence band). No negative state was found to be stable in the gap.", "Counting from the valence-band top, the study from r²SCAN's energies, in the same gap, has (+1/0) shallow, under 0.01 eV from the conduction-band bottom by a hydrogen-like model.", "At a charge of 0, with one unpaired electron, it has 4 Fe at 2.52 Å, 4 Rh at 2.54 Å and 6 Ti at 2.97 Å, where Al had 4 Fe at 2.57 Å, 4 Rh at 2.57 Å and 6 Ti at 2.96 Å.", "At a charge of 0 the host's own atoms have taken moments in the hybrid, which the runs without spin lack. That can make it far too stable, so these levels and energies can't be trusted. At a charge of −1 the extra electrons spread widely from each of the search's usual starting structures that settled in PBEsol, whose conduction band lies too low. So three distorted starting structures were relaxed again at a k-point where that band lies 0.24 eV higher. None gave a settled structure with those electrons localised in the gap. A DX centre isn't ruled out.", "In our runs such a defect very seldom keeps an odd electron at every Fermi level, so another stable charge and its level may well have been missed. Only the nearest neighbours are listed, so longer bonds may be left out."], "on_the_method": {"known_error": "Twenty donors' levels were 0.13 eV from measured ones on average, but the eight deeper than 0.1 eV were 0.3 off and the worst 1.2."}}, "run_times": {"this_property": ["Our DFT code, r²SCAN single point (4 atoms, 6×6×6 k-mesh): 3 s on 4 vCPUs (AMD EPYC).", "Our DFT code, HSE06 single point with band energies (4 atoms, 7×7×7 k-mesh, bands at 3 k-points): 51 s on 16 vCPUs (Intel Xeon).", "Our DFT code, r²SCAN single point with band energies (4 atoms, 7×7×7 k-mesh, bands at 4 k-points): 7 s on 4 vCPUs (Intel Xeon).", "Our DFT code, r²SCAN DFPT Γ-point phonons, permittivity and Born charges with their ground state (4 atoms, 9×9×9 k-mesh, 14×14×14 k-mesh for the density and further k-points of its own for the field's response): 73 s on 4 vCPUs (AMD EPYC).", "pydefect, finite-size charge corrections, 8 runs: 2 to 3 s each on 4 vCPUs, summing to 20 s.", "Its runs, timed or not, include those on the perfect crystal, and the semilocal search for the defect's structures."]}}